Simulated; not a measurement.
{"property": "binding energies and charge levels of a defect pair", "host": "silicon", "formula": "Si", "space_group": "Fd-3m", "defect": "an interstitial N next to an interstitial O", "symbol": "N_i–O_i", "method": "The defects' values and the gaps are calculated by DFT, and not measured. The main ones are the hybrid HSE06's, with r²SCAN's beside them where those were obtained. The program is the DFT code, a plane-wave PAW code, at 420 eV, with one mean-value k-point in each supercell. In every functional the cell is held at r²SCAN's lattice, and the host's sites and the distances between them are r²SCAN's. At each charge r²SCAN relaxed many starts in the small cell (sites, bonds made or broken, spins and random moves), and the best of those in the main cell. HSE06 then relaxed the best few at the charges that might be stable, with further starts where a carrier might settle on one atom. In the main cell the lowest states' energies add r²SCAN's change from that k-point to a 2×2×2 mesh. Charged cells have Kumagai and Oba's correction (Phys. Rev. B 89, 195205), by our own code, with the static permittivity. Band edges are the perfect crystal's in the same functional, a hybrid's from a coarse mesh plus r²SCAN's change to a fine one, and they aren't shifted to the measured gap. As a check of the size, r²SCAN's lowest structures were relaxed again in the large cell. There is no spin–orbit coupling, dispersion term or vibrational energy. Each run's spin is collinear and fixed. Open shells with no net spin were tried only on dangling bonds in a covalent crystal, or where some moments had turned over by themselves. Holes on separate anions were mostly tried only with parallel spins, so their net spin is undecided.", "known_error": "Against 60 measured levels of pairs, most of them in Si and none a deep one in an oxide, this method's HSE06 missed by 0.09 eV on average and by at most 0.42, so close levels or spins may be in the wrong order, and 14 of the 60 came out metastable or at or beyond a band's edge. Against 18 measured binding energies HSE06 missed by 0.21 eV on average and by at most 0.74, nearly always binding too strongly. Other functionals' values weren't checked against measurements. Levels in wide-gap oxides and nitrides are probably less sure, since they move with the share of exact exchange. The large cell moved about 95% of r²SCAN's levels and bindings by 0.09 eV or less, though it tends to move a layered host's further. Searching 61 defects again, with three times the random moves, found a lower state in HSE06 for 5 of them, by 0.2 to 0.5 eV, and at 7 of 183 stable charges.", "definitions": "The two parts are nearest neighbours of their kinds of site, and an interstitial lies beside its partner or on an atom beside it. A binding energy is the separate parts' energy less the pair's, so it's positive where they attract. At a fixed charge the parts share it in the cheapest way that their counted states allow, which may leave a hole (h⁺) or an electron (e⁻) to the crystal. At a given Fermi level each has its own stable charge, and electrons come and go at that level. A neutral defect is the lowest of its neutral state and its charged ones with their carriers given to the crystal, at the band's edge or self-trapped. Each charge has the lowest sites, shape and spin that were found for it, so a level may join states on unlike sites. Levels are thermodynamic. Stable charges, structures and unlabelled values are HSE06's. A level at or just beyond an edge is of a localised state, and may lie inside the real gap, above all where HSE06's is too narrow. Another functional's values are for the same charges, from its own valence band, and may lie outside its own gap. They're left out where no such state was obtained in it, or its lowest isn't counted. A state isn't counted if a carrier has over 30% of its weight spread on the far half of the atoms, so shallow, hydrogen-like levels are missing, and such a donor or acceptor shows as charged across the gap. Nor is one in which the host breaks down at an extreme charge, by joining its anions with more holes than the parts bring or by further atoms leaving their sites, though most that have a milder charge's shape do count, as do most pairs with v_O at +2. Such states weren't searched in full. A state's energy is its cell's less the perfect cell's, with its electrons exchanged at the valence band's top and no reservoir for its atoms. Its nearest atoms are in Å from its middle. An atom's moment is the spin in its share of the cell, which can be a neighbour's dangling bond's. A small v is a vacancy.", "notes_with_values_in_HSE06_unless_they_name_another_method": [], "band_gap_eV": {"HSE06": 1.14, "r2SCAN": 0.77}, "binding_energies": {"at_fixed_charge": [{"reaction": "N_i(+1) + O_i(0) → N_i–O_i(+1)", "binding_eV": {"HSE06": 1.93, "r2SCAN": 1.86, "r2SCAN_in_the_large_cell": 1.84}}, {"reaction": "N_i(-1) + O_i(0) → N_i–O_i(-1)", "binding_eV": {"HSE06": 1.17, "r2SCAN": 1.14, "r2SCAN_in_the_large_cell": 1.13}}], "by_fermi_level_in_HSE06": [{"fermi_level": "the valence band's top", "reaction": "N_i(+1) + O_i(0) → N_i–O_i(+1)", "binding_eV": {"HSE06": 1.93}}, {"fermi_level": "mid-gap", "reaction": "N_i(0) + O_i(0) → N_i–O_i(+1) + e⁻", "binding_eV": {"HSE06": 1.85}}, {"fermi_level": "the conduction band's bottom", "reaction": "N_i(-1) + O_i(0) → N_i–O_i(-1)", "binding_eV": {"HSE06": 1.17}}], "between_neutral_defects_in_HSE06": {"binding_eV": {"HSE06": 1.32}, "with_their_carriers_in_the_crystal": []}}, "stable_charges_in_HSE06": [1, -1], "charge_transition_levels": [{"transition": "(+1/-1)", "above_valence_band_eV": {"HSE06": 1.06, "r2SCAN": 0.76, "r2SCAN_in_the_large_cell": 0.76}, "below_conduction_band_in_HSE06_eV": 0.08}], "levels_of_metastable_charges_between": [{"transition": "(+1/0)", "above_valence_band_eV": {"HSE06": 1.1, "r2SCAN": 0.76, "r2SCAN_in_the_large_cell": 0.76}, "below_conduction_band_in_HSE06_eV": 0.05}, {"transition": "(0/-1)", "above_valence_band_eV": {"HSE06": 1.02, "r2SCAN": 0.76, "r2SCAN_in_the_large_cell": 0.75}, "below_conduction_band_in_HSE06_eV": 0.12}], "parts_alone": {"N_i": {"stable_charges_in_HSE06": [1, 0, -1], "charge_transition_levels": [{"transition": "(+1/0)", "above_valence_band_eV": {"HSE06": 0.5, "r2SCAN": 0.23, "r2SCAN_in_the_large_cell": 0.24}, "below_conduction_band_in_HSE06_eV": 0.65}, {"transition": "(0/-1)", "above_valence_band_eV": {"HSE06": 0.86, "r2SCAN": 0.58, "r2SCAN_in_the_large_cell": 0.57}, "below_conduction_band_in_HSE06_eV": 0.28}]}, "O_i": {"stable_charges_in_HSE06": [0], "charge_transition_levels": []}}, "states": [{"method": "HSE06, with r²SCAN's change to the finer mesh in its energy", "charge": 1, "stable_for_fermi_levels_eV": [0.0, 1.06], "net_spin_μB": 0, "structure": "One N lies between the sites, with 3 Si at 1.72 to 1.75 Å. One O lies between the sites, with 3 Si at 1.76 to 1.83 Å. Those two atoms are 2.42 Å apart. Of the host's other atoms, these have drawn apart: Si–Si from 2.36 to 3.20 Å and Si–Si from 2.36 to 3.09 Å.", "energy_eV": {"HSE06": -952.014}, "of_which_Kumagai_Oba_correction_eV": 0.145, "nearest_atoms": ["N 0.80 -0.79 -0.44", "O -0.80 0.79 0.44", "Si 0.39 -0.39 1.17", "Si -0.32 0.32 -1.18", "Si 1.99 -1.98 -0.94", "Si -2.00 2.00 0.94", "Si -3.47 0.65 2.15", "Si -0.65 3.47 2.14", "Si 0.67 -3.48 -2.15", "Si 3.48 -0.67 -2.15"]}, {"method": "HSE06, with r²SCAN's change to the finer mesh in its energy", "charge": 0, "stable_for_fermi_levels_eV": null, "net_spin_μB": 1, "structure": "One N lies between the sites, with 3 Si at 1.72 to 1.75 Å. One O lies between the sites, with 2 Si at 1.64 to 1.65 Å. Those two atoms are 2.64 Å apart. Of the host's other atoms, these have drawn apart: Si–Si from 2.36 to 3.12 Å. Its largest moments, in μB, are 0.44 on Si.", "energy_eV": {"HSE06": -950.917}, "of_which_Kumagai_Oba_correction_eV": 0}, {"method": "HSE06, with r²SCAN's change to the finer mesh in its energy", "charge": -1, "stable_for_fermi_levels_eV": [1.06, 1.14], "net_spin_μB": 0, "structure": "One N lies between the sites, with 3 Si at 1.72 to 1.76 Å. One O lies between the sites, with 2 Si at 1.63 to 1.65 Å. Those two atoms are 2.68 Å apart. Of the host's other atoms, these have drawn apart: Si–Si from 2.36 to 3.12 Å.", "energy_eV": {"HSE06": -949.895}, "of_which_Kumagai_Oba_correction_eV": 0.051, "nearest_atoms": ["N 0.91 -0.91 -0.39", "O -0.91 0.91 0.39", "Si -0.24 0.24 -0.95", "Si -2.01 2.01 0.92", "Si 2.04 -2.04 -1.06", "Si 1.22 -1.20 1.32", "Si -3.43 0.64 2.16", "Si -0.64 3.44 2.16", "Si 3.56 -0.71 -2.18", "Si 0.71 -3.56 -2.19", "Si -1.96 -0.82 -2.11", "Si 0.82 1.97 -2.11"], "next_state_found": {"method": "HSE06", "higher_by_eV": {"HSE06": 0.46}, "net_spin_μB": 0, "structure": "One N lies between the sites, with 3 Si at 1.70 to 1.90 Å. One O lies between the sites, with 2 Si at 1.67 to 1.71 Å. Those two atoms are 2.37 Å apart."}}], "search": {"charges_tried": [-3, -2, -1, 0, 1, 2, 3], "r2SCAN_relaxations_in_the_small_cell": 433, "r2SCAN_relaxations_in_the_main_cell": 18, "HSE06_relaxations": 7}, "host_crystal": {"lattice": "relaxed in r²SCAN", "primitive_cell_Å": ["0.0000 2.7221 -2.7221", "-2.7221 -2.7221 0.0000", "0.0000 2.7221 2.7221"], "atoms_Å": ["Si -2.0415 0.6805 -2.0416", "Si -0.6805 2.0416 2.0416"], "static_permittivity_in_r2SCAN_xx_yy_zz": [11.7, 11.7, 11.7], "supercells": {"small": {"atoms": 64, "nearest_image_Å": 10.9}, "main": {"atoms": 216, "nearest_image_Å": 16.3, "matrix": [[-3, -6, -3], [-3, 0, 3], [-3, 0, -3]], "k_point": [0.23, -0.23, -0.25]}, "large": {"atoms": 512, "nearest_image_Å": 21.8}}}, "run_times": ["search of many r²SCAN relaxations, four at a time, in the small cell, 12 runs (65 to 66 atoms): 481 to 1,395 s each on 16 vCPUs (AMD EPYC).", "r²SCAN relaxation, in the main cell, 19 runs: 70 to 313 s each on 8 vCPUs (AMD EPYC).", "HSE06 band edges, in the primitive cell (2 atoms): 7 s on 32 vCPUs (AMD EPYC).", "r²SCAN band edges, in the primitive cell, 2 runs (2 atoms): 6 to 14 s each on 32 vCPUs (AMD EPYC).", "HSE06 relaxation, in the main cell, 8 runs: 7 to 19 s each on one H100.", "r²SCAN single point, in the main cell on 2×2×2 k-points, 9 runs: 87 to 771 s each on 16 vCPUs (AMD EPYC, Intel Xeon).", "r²SCAN single point, in the main cell, 4 runs: 81 to 198 s each on 8 vCPUs (AMD EPYC).", "r²SCAN relaxation, in the large cell: 113 s on 32 vCPUs (AMD EPYC).", "r²SCAN relaxation, in the large cell, 3 runs: 9 to 21 s each on one H100."]}